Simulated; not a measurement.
{"material": "TiSi on O-terminated diamond(001)", "family": "contacts to diamond", "design": {"semiconductor": "diamond", "face": "(001)", "contact": "TiSi", "termination": "O"}, "name": "TiSi on O-terminated diamond(001)", "semiconductor": "diamond", "semiconductor_face": "(001)", "contact": "TiSi", "contact_structure": "FeB type", "contact_space_group": "Pnma", "spin": "none, so any magnetic order is left out", "terminating_element": "O", "segregated_element": null, "method": "Periodic cells of alternating semiconductor and contact, each with two interfaces and its own orientation of the contact, which takes the strain. The learned potential PET-MAD chose each cell's endings and arrangement. Our DFT code then relaxed all but the semiconductor's middle in r²SCAN (PAW, 480 eV). A barrier joins r²SCAN's Fermi level to the bulk's HSE06 band edges through the electrostatic potential in that middle, with spin–orbit coupling in the valence edge. It and the interface energy are means of the cell's two interfaces. The interface energy is against the bulk semiconductor and the strained contact, whose strain energy is the learned potential's, at the chemical potentials given, which are in the middle of any range that is left free, and against the pure element for any added atoms. That with no reservoir has each cell at the potentials that favour it least, of those that the two crystals allow. A relaxation has settled once its forces are under 0.12 eV/Å and the next step promises under 0.03 eV, or once they are under 0.35 eV/Å and two steps have gained under 0.03 eV.", "check_against_measurements": {"summary": "This method failed its comparison with measurements on such contacts. Against published hole barriers of 38 contacts on bare or terminated diamond, it was 0.62 eV off (root mean square), and 0.31 eV too high on average. The difference between two contacts or terminations was 0.66 eV off, which ties with the 0.67 eV of predicting none. Compounds and interface energies are unchecked. That comparison came before terminated faces were made to keep their order, and a rerun of most of those cases was no better. The calculated gap is 5.30 eV, against a measured 5.47 (as quoted by Baumann and Nemanich, Journal of Applied Physics 83, 2072, 1998). So these values are this method's, and aren't known to be a real contact's.", "properties": {}}, "notes": ["with one cell, the barrier is that of the arrangement found, and another search could give a different one", "the interface energy includes the added atoms' binding, against their own gas or crystal, so it can be negative", "every interface is clean and at 0 K; the search lets the outer 3 to 4 Å of each crystal mix, which for a reactive metal can take up most or all of the contact, as that may be only 11 Å thick", "the search is short and can miss the lowest arrangement, and the barriers have no image lowering or band bending", "the k-mesh is shifted to leave out the zone's centre, so states at a band's very edge aren't sampled; a negative barrier means that the Fermi level lies in the band, and its size is rough", "VASP supplied the band edges' small steps from the k-mesh to the true extrema, and the spin–orbit shift", "each face has one terminating atom for each of its outer atoms, and the search favoured arrangements that keep that layer on it under the contact"], "electron_barrier_eV": 3.11, "hole_barrier_eV": 2.19, "hse06_band_gap_eV": 5.3, "interface_energy_J_per_m2": -4.66, "interface_energy_with_no_reservoir_J_per_m2": -4.15, "values_are": "means over the cells", "cells_without_a_result": 0, "barrier_standard_error_eV": 0.52, "barrier_standard_error_is": "from the 0.52 eV by which such a contact's cells usually scatter", "chemical_potentials_against_the_elements_eV": {"C": 0.0, "Ti": -0.8, "Si": -0.8}, "cells": [{"contact_face": "(100)", "contact_strains_percent": [4.0, 0.9], "area_angstrom2": 38.0, "formula": "C120O12Si16Ti19", "electron_barrier_eV": 3.11, "hole_barrier_eV": 2.19, "interface_energy_J_per_m2": -4.66, "rough_electron_barriers_at_the_semiconductors_upper_and_lower_faces_from_the_field_in_its_middle_eV": [3.25, 2.96], "k_mesh": [6, 4, 1], "largest_force_eV_per_angstrom": 0.322, "relaxation_settled": true, "thickest_mixed_layer_angstrom": 0.0, "contact_atoms": 35, "contact_atoms_over_3.6_angstrom_from_the_semiconductors": 28, "structure_from_the_learned_potential": {"lattice_angstrom": [[5.035, 0.0, 0.0], [0.0, 7.553, 0.0], [1.443, -3.605, 34.789]], "species": ["Ti", "Ti", "Si", "Si", "Si", "Si", "Ti", "Ti", "Ti", "Ti", "O", "O", "O", "O", "O", "O", "C", "C", "C", "C", "C", "C", "C", "C", "C", "C", "C", "C", "C", "C", "C", "C", "C", "C", "C", "C", "C", "C", "C", "C", "C", "C", "C", "C", "C", "C", "C", "C", "C", "C", "C", "C", "C", "C", "C", "C", "C", "C", "C", "C", "C", "C", "C", "C", "C", "C", "C", "C", "C", "C", "C", "C", "C", "C", "C", "C", "C", "C", "C", "C", "C", "C", "C", "C", "C", "C", "C", "C", "C", "C", "C", "C", "C", "C", "C", "C", "C", "C", "C", "C", "C", "C", "C", "C", "C", "C", "C", "C", "C", "C", "C", "C", "C", "C", "C", "C", "C", "C", "C", "C", "C", "C", "C", "C", "C", "C", "C", "C", "C", "C", "C", "C", "C", "C", "C", "C", "O", "O", "O", "O", "O", "O", "Ti", "Ti", "Ti", "Si", "Si", "Si", "Si", "Ti", "Ti", "Ti", "Ti", "Si", "Si", "Si", "Si", "Ti", "Ti", "Ti", "Ti", "Si", "Si", "Si", "Si", "Ti", "Ti"], "cartesian_positions_angstrom": [[1.308, 0.711, -14.13], [1.309, 4.324, -14.13], [3.937, 4.39, -13.265], [3.938, 0.648, -13.264], [2.424, 6.294, -13.047], [2.477, 2.519, -12.658], [5.029, 6.294, -11.957], [4.971, 2.515, -11.357], [2.513, 0.235, -11.035], [2.514, 4.796, -11.035], [3.768, 6.293, -10.214], [1.272, 6.293, -10.211], [1.145, 3.733, -10.149], [1.144, 1.299, -10.148], [3.802, 3.712, -10.094], [3.802, 1.318, -10.093], [0.806, 6.297, -8.864], [4.222, 6.291, -8.858], [0.795, 1.26, -8.819], [0.799, 3.768, -8.818], [4.215, 3.762, -8.793], [4.215, 1.272, -8.791], [1.178, 7.551, -8.033], [1.171, 5.039, -8.038], [3.852, 5.034, -8.025], [3.857, 7.552, -8.026], [1.169, 2.514, -8.008], [3.857, 2.518, -7.974], [2.522, 7.545, -7.209], [2.511, 5.037, -7.21], [2.51, 2.52, -7.185], [5.034, -0.006, -7.04], [5.036, 5.039, -7.041], [0.004, 2.519, -7.016], [2.511, 1.255, -6.277], [2.512, 6.292, -6.285], [2.516, 3.78, -6.272], [0.001, 6.294, -6.184], [5.034, 3.78, -6.173], [5.037, 1.254, -6.174], [3.762, 3.779, -5.331], [3.763, 6.297, -5.342], [1.273, 1.258, -5.334], [1.271, 6.293, -5.336], [3.762, 1.252, -5.339], [1.272, 3.778, -5.336], [3.766, 2.515, -4.451], [1.271, 2.518, -4.45], [3.764, 7.55, -4.452], [3.763, 5.041, -4.452], [1.272, 0.003, -4.45], [1.273, 5.031, -4.451], [2.518, 0.0, -3.561], [2.518, 2.518, -3.561], [2.518, 5.036, -3.561], [0.0, 0.0, -3.561], [0.0, 2.518, -3.561], [0.0, 5.036, -3.561], [2.518, 1.259, -2.67], [2.518, 3.777, -2.67], [2.518, 6.294, -2.67], [0.0, 1.259, -2.67], [0.0, 3.777, -2.67], [5.036, 6.294, -2.67], [3.777, 6.294, -1.78], [3.777, 1.259, -1.78], [3.777, 3.777, -1.78], [1.259, 6.294, -1.78], [1.259, 1.259, -1.78], [1.259, 3.777, -1.78], [3.777, 7.553, -0.89], [3.777, 2.518, -0.89], [3.777, 5.036, -0.89], [1.259, 7.553, -0.89], [1.259, 2.518, -0.89], [1.259, 5.036, -0.89], [0.0, 5.036, 0.0], [0.0, 0.0, 0.0], [0.0, 2.518, 0.0], [2.518, 5.036, 0.0], [2.518, 0.0, 0.0], [2.518, 2.518, 0.0], [0.0, 6.294, 0.89], [0.0, 1.259, 0.89], [0.0, 3.777, 0.89], [2.518, 6.294, 0.89], [2.518, 1.259, 0.89], [2.518, 3.777, 0.89], [1.259, 3.777, 1.78], [1.259, 6.294, 1.78], [1.259, 1.259, 1.78], [3.777, 3.777, 1.78], [3.777, 6.294, 1.78], [3.777, 1.259, 1.78], [1.259, 5.036, 2.67], [1.259, 7.553, 2.67], [1.259, 2.518, 2.67], [3.777, 5.036, 2.67], [3.777, 7.553, 2.67], [3.777, 2.518, 2.67], [2.518, 2.518, 3.561], [2.518, 5.036, 3.561], [2.518, 0.0, 3.561], [5.036, 2.518, 3.561], [5.036, 5.036, 3.561], [5.036, 0.0, 3.561], [2.516, 3.781, 4.447], [2.52, 6.298, 4.455], [5.028, 3.778, 4.446], [5.035, 1.252, 4.446], [5.026, 6.299, 4.452], [2.516, 1.248, 4.454], [1.253, 3.784, 5.315], [1.252, 1.266, 5.326], [1.254, 6.277, 5.333], [3.775, 3.786, 5.348], [3.777, 6.313, 5.361], [3.781, 1.237, 5.351], [1.252, 7.54, 6.18], [1.248, 2.581, 6.2], [3.777, 2.46, 6.22], [1.255, 4.981, 6.242], [3.778, 5.104, 6.242], [3.774, 7.55, 6.317], [2.508, 2.521, 7.094], [0.0, 2.515, 7.122], [2.52, 5.041, 7.137], [2.436, 7.55, 7.143], [-0.004, 5.034, 7.162], [0.078, 7.543, 7.166], [2.102, 1.28, 7.909], [2.922, 3.772, 7.913], [0.429, 1.272, 7.941], [4.607, 3.757, 7.952], [2.101, 6.286, 8.002], [0.406, 6.276, 8.03], [2.554, 1.362, 9.204], [2.529, 3.83, 9.22], [0.074, 1.302, 9.281], [4.961, 3.772, 9.287], [2.577, 6.34, 9.313], [4.955, 6.31, 9.346], [1.317, 2.635, 10.168], [3.755, 0.151, 10.169], [3.736, 4.935, 10.384], [1.395, 4.631, 11.904], [1.417, 0.746, 11.943], [2.9, 2.691, 12.322], [2.896, 6.483, 12.391], [0.29, 2.699, 13.276], [0.258, 6.464, 13.331], [2.772, 0.814, 14.266], [2.773, 4.565, 14.238], [0.308, 0.812, 15.071], [0.313, 4.573, 15.071], [3.931, 2.696, 15.652], [3.928, 6.465, 15.657], [1.48, 2.689, 16.479], [1.472, 6.467, 16.47], [3.991, 0.81, 17.451], [3.991, 4.568, 17.452], [1.411, 0.798, 18.276], [1.411, 4.584, 18.276], [2.843, 2.691, 18.88], [2.832, 6.468, 18.833], [0.29, 2.69, 19.662], [0.245, 6.466, 19.722]]}, "structure_relaxed_in_r2scan": {"lattice_angstrom": [[5.035, 0.0, 0.0], [0.0, 7.553, 0.0], [1.473, -3.56, 34.719]], "species": ["Ti", "Ti", "Si", "Si", "Si", "Si", "Ti", "Ti", "Ti", "Ti", "O", "O", "O", "O", "O", "O", "C", "C", "C", "C", "C", "C", "C", "C", "C", "C", "C", "C", "C", "C", "C", "C", "C", "C", "C", "C", "C", "C", "C", "C", "C", "C", "C", "C", "C", "C", "C", "C", "C", "C", "C", "C", "C", "C", "C", "C", "C", "C", "C", "C", "C", "C", "C", "C", "C", "C", "C", "C", "C", "C", "C", "C", "C", "C", "C", "C", "C", "C", "C", "C", "C", "C", "C", "C", "C", "C", "C", "C", "C", "C", "C", "C", "C", "C", "C", "C", "C", "C", "C", "C", "C", "C", "C", "C", "C", "C", "C", "C", "C", "C", "C", "C", "C", "C", "C", "C", "C", "C", "C", "C", "C", "C", "C", "C", "C", "C", "C", "C", "C", "C", "C", "C", "C", "C", "C", "C", "O", "O", "O", "O", "O", "O", "Ti", "Ti", "Ti", "Si", "Si", "Si", "Si", "Ti", "Ti", "Ti", "Ti", "Si", "Si", "Si", "Si", "Ti", "Ti", "Ti", "Ti", "Si", "Si", "Si", "Si", "Ti", "Ti"], "cartesian_positions_angstrom": [[1.355, 0.721, -14.091], [1.352, 4.318, -14.09], [3.965, 4.39, -13.245], [3.966, 0.648, -13.245], [2.479, 6.296, -13.037], [2.512, 2.519, -12.667], [5.026, 6.295, -11.952], [5.04, 2.519, -11.47], [2.517, 0.264, -11.051], [2.517, 4.775, -11.05], [3.772, 6.296, -10.211], [1.276, 6.296, -10.22], [1.166, 3.734, -10.149], [1.164, 1.303, -10.151], [3.82, 3.724, -10.116], [3.819, 1.315, -10.116], [0.814, 6.299, -8.875], [4.225, 6.296, -8.871], [0.804, 1.267, -8.831], [0.806, 3.769, -8.83], [4.216, 3.767, -8.816], [4.215, 1.273, -8.816], [1.183, 7.551, -8.038], [1.18, 5.043, -8.044], [3.857, 5.04, -8.033], [3.856, 7.552, -8.033], [1.178, 2.518, -8.012], [3.854, 2.52, -7.99], [2.52, 7.546, -7.212], [2.517, 5.042, -7.22], [2.513, 2.524, -7.204], [5.038, -0.01, -7.048], [5.038, 5.046, -7.05], [0.004, 2.52, -7.024], [2.517, 1.26, -6.292], [2.515, 6.29, -6.282], [2.52, 3.784, -6.285], [0.003, 6.293, -6.185], [5.036, 3.784, -6.183], [5.037, 1.255, -6.186], [3.763, 3.781, -5.337], [3.765, 6.298, -5.343], [1.275, 1.255, -5.344], [1.272, 6.296, -5.337], [3.761, 1.251, -5.346], [1.275, 3.781, -5.342], [3.764, 2.513, -4.453], [1.272, 2.518, -4.453], [3.764, 7.554, -4.449], [3.763, 5.04, -4.45], [1.272, 0.003, -4.449], [1.273, 5.035, -4.449], [2.518, 0.0, -3.561], [2.518, 2.518, -3.561], [2.518, 5.036, -3.561], [0.0, 0.0, -3.561], [0.0, 2.518, -3.561], [0.0, 5.036, -3.561], [2.518, 1.259, -2.67], [2.518, 3.777, -2.67], [2.518, 6.294, -2.67], [0.0, 1.259, -2.67], [0.0, 3.777, -2.67], [5.036, 6.294, -2.67], [3.777, 6.294, -1.78], [3.777, 1.259, -1.78], [3.777, 3.777, -1.78], [1.259, 6.294, -1.78], [1.259, 1.259, -1.78], [1.259, 3.777, -1.78], [3.777, 7.553, -0.89], [3.777, 2.518, -0.89], [3.777, 5.036, -0.89], [1.259, 7.553, -0.89], [1.259, 2.518, -0.89], [1.259, 5.036, -0.89], [0.0, 5.036, 0.0], [0.0, 0.0, 0.0], [0.0, 2.518, 0.0], [2.518, 5.036, 0.0], [2.518, 0.0, 0.0], [2.518, 2.518, 0.0], [0.0, 6.294, 0.89], [0.0, 1.259, 0.89], [0.0, 3.777, 0.89], [2.518, 6.294, 0.89], [2.518, 1.259, 0.89], [2.518, 3.777, 0.89], [1.259, 3.777, 1.78], [1.259, 6.294, 1.78], [1.259, 1.259, 1.78], [3.777, 3.777, 1.78], [3.777, 6.294, 1.78], [3.777, 1.259, 1.78], [1.259, 5.036, 2.67], [1.259, 7.553, 2.67], [1.259, 2.518, 2.67], [3.777, 5.036, 2.67], [3.777, 7.553, 2.67], [3.777, 2.518, 2.67], [2.518, 2.518, 3.561], [2.518, 5.036, 3.561], [2.518, 0.0, 3.561], [5.036, 2.518, 3.561], [5.036, 5.036, 3.561], [5.036, 0.0, 3.561], [2.519, 3.778, 4.449], [2.518, 6.296, 4.453], [5.028, 3.782, 4.445], [5.033, 1.253, 4.45], [5.032, 6.296, 4.449], [2.516, 1.257, 4.449], [1.252, 3.788, 5.319], [1.256, 1.266, 5.33], [1.254, 6.28, 5.331], [3.777, 3.777, 5.352], [3.779, 6.314, 5.357], [3.775, 1.239, 5.352], [1.255, 7.54, 6.177], [1.252, 2.582, 6.208], [3.772, 2.456, 6.223], [1.254, 4.988, 6.238], [3.782, 5.102, 6.239], [3.783, 7.55, 6.314], [2.51, 2.521, 7.102], [-0.003, 2.515, 7.131], [2.521, 5.04, 7.136], [2.44, 7.547, 7.137], [0.0, 5.038, 7.155], [0.079, 7.545, 7.162], [2.113, 1.276, 7.915], [2.934, 3.772, 7.924], [0.436, 1.269, 7.957], [4.629, 3.768, 7.958], [2.105, 6.288, 8.012], [0.404, 6.278, 8.023], [2.56, 1.331, 9.204], [2.554, 3.821, 9.228], [0.097, 1.284, 9.294], [4.992, 3.774, 9.29], [2.562, 6.333, 9.312], [4.957, 6.304, 9.329], [1.339, 2.647, 10.161], [3.744, 0.123, 10.173], [3.732, 4.939, 10.434], [1.503, 4.647, 11.919], [1.579, 0.804, 11.976], [2.988, 2.743, 12.39], [3.004, 6.514, 12.426], [0.374, 2.734, 13.324], [0.378, 6.509, 13.382], [2.849, 0.86, 14.31], [2.831, 4.628, 14.274], [0.378, 0.852, 15.095], [0.373, 4.622, 15.093], [3.992, 2.745, 15.665], [4.002, 6.511, 15.678], [1.533, 2.738, 16.476], [1.526, 6.511, 16.473], [4.049, 0.858, 17.448], [4.05, 4.617, 17.45], [1.475, 0.84, 18.262], [1.476, 4.631, 18.264], [2.906, 2.736, 18.859], [2.899, 6.514, 18.801], [0.355, 2.735, 19.615], [0.316, 6.512, 19.691]]}}], "notes_on_the_results": {"notes": ["the search could add or remove atoms at the chemical potentials given, as if from a reservoir, and the interface energy includes what that gained; had the two crystals been their only source, with pure elements left over, the same cells would give −4.15 J/m², or less if those elements reacted in turn"]}, "run_times": ["structure search with the learned potential PET-MAD, 2 runs (163 to 167 atoms): 1,727 to 1,918 s each on 16 vCPUs (AMD EPYC).", "r²SCAN relaxation in our DFT code (167 atoms): 179 s on 16 vCPUs (AMD EPYC).", "r²SCAN single point in our DFT code (167 atoms): 850 s on 16 vCPUs (Intel Xeon)."]}